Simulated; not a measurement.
{"formula": "Sr2AgAu4Zn3", "space_group": "P-4m2", "property": "orbital make-up of the electronic states", "method": {"name": "r²SCAN, with Löwdin's projections of the states", "program": "our DFT code", "known_error": "In our tests on 61 crystals, our DFT code and VASP agreed within 0.05 eV on a centre and 1 point on a share nine times in ten, but another choice of orbitals often changes a share by 10 to 60% of itself, and typically moves a centre by 0.1 eV, or by 0.3 for an early metal's d and 0.7 for a metal's p."}, "notes": ["Our DFT code projects the states on free atoms' orbitals, made orthogonal by Löwdin's method, and our own script averages over energy, so counts and shares are approximate.", "A shell's centre is the mean energy of the middle 80% of its filled states, over all its element's atoms, and its marks are the means around their 10% and 90% points. Its count includes its share of the bonds, so a formally empty shell has one too.", "In our tests against measurement (in arXiv:1505.05245 and arXiv:2007.11150), r²SCAN put the d states of Zn and Cd 1.6 to 3.2 eV too high.", "Energies are from the Fermi level, and states are counted down to −12 eV, or −17 for Zn 3d. A shell may have gaps between its marks, so its centre is a mean and needn't be a level. Weight in a distant band can pull a mark far out, and the centre too.", "Densities of states are of both spins, and are converged to about 5%, except beside narrow peaks and in dips. Those at the Fermi level are averaged over about 0.1 eV, so beside a steep edge they take in its tail.", "The empty d shell of Sr is projected on for the shares, and not for the counts.", "The d shell of Sr is wide enough to take in part of the neighbours' states, so its weight at the Fermi level can be too high.", "These states are calculated without spin–orbit coupling, which would split Au 5d."], "caution": "Some of these results are doubtful; see the notes after them.", "values": {"filled_shells": {"Ag 4d": {"electrons_per_atom": 9.9, "centre_eV": -4.76, "lower_mark_eV": -5.8, "upper_mark_eV": -3.3}, "Au 5d": {"electrons_per_atom": 9.8, "centre_eV": -4.75, "lower_mark_eV": -6.2, "upper_mark_eV": -3.6}, "Zn 3d": {"electrons_per_atom": 10.0, "centre_eV": -7.51, "lower_mark_eV": -7.7, "upper_mark_eV": -6.7}}, "states_at_the_fermi_level_per_eV_per_atom": 0.43, "mean_states_per_eV_per_atom_in_ranges_from_the_fermi_level": {"−1.5 to 0 eV": 0.29, "−0.3 to 0 eV": 0.4, "0 to 0.3 eV": 0.39, "0 to 1.5 eV": 0.45}, "shares_at_the_fermi_level_percent": {"Sr 4d": 25, "Au 5d": 6, "Ag 4d": 1, "the rest": 68}, "states_at_the_fermi_level_per_eV_per_atom_of_its_element": {"Sr 4d": 0.53, "Ag 4d": 0.041, "Au 5d": 0.065, "Zn 3d": 0.006}}, "structure": {"cell": {"a": 4.558, "c": 10.467}, "sites": [["Sr", "2g", 0, 0.5, 0.254], ["Ag", "1a", 0, 0, 0], ["Au", "1c", 0.5, 0.5, 0.5], ["Au", "1d", 0, 0, 0.5], ["Au", "2g", 0, 0.5, 0.8581], ["Zn", "1b", 0.5, 0.5, 0], ["Zn", "2g", 0, 0.5, 0.6177]], "relaxed_in": "r²SCAN", "starting_structure": "a calculated one from the Alexandria database"}, "ground_state": {"method": "r²SCAN", "program": "our DFT code", "energy_above_hull_meV_per_atom": 32, "magnetic_order": "none"}, "notes_on_the_results": {"notes": ["Within 1.5 eV of the Fermi level the density of states, per eV and atom and averaged over about 0.1 eV, is highest (0.54) at +0.90 eV. Within 1.5 eV of the Fermi level it is lowest (0.21) at −0.90 eV.", "The rest of the states lies in shells that aren't named, such as most elements' outer s, or in no orbital, as between the atoms. At the Fermi level it is so large that the named shells are a poor description. Most metals' empty p shells aren't projected on, so their neighbours' counts and shares take in part of that weight."]}, "run_times": {"this_property": ["Our DFT code, r²SCAN single point with density of states, 2 runs (10 atoms, 256 k-points, 1,575-point k-mesh for the density of states): 36 to 44 s each on 16 vCPUs (AMD EPYC).", "Of these, the runs added for the analysis of the shells (methods run: r²SCAN) used 12 vCPU-minutes.", "Of these, the runs added for the analysis of the Fermi level (methods run: r²SCAN) used 9.6 vCPU-minutes.", "A calculation may also rest on runs that weren't added for it."]}}